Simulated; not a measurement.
{"series": "Interstitials in monolayer SnS₂", "what_changes": "what is put in", "about": "These values are gathered from the members' own records, and the series may have further members that aren't given here. A pair of members is compared in the methods that have both. The methods disagree on it if two put it in opposite orders, each by more than any stated margin, and it's otherwise too close to tell if one is within that margin. Signs are counted likewise. A percentage is null where the mean size is within the margin. Agreement between methods doesn't show that they're right.", "quantities": [{"quantity": "the neutral defect's formation energy, with every element from its own phase, in eV", "methods_and_checks": ["Plane-wave DFT, of single defects or pairs in free-standing monolayers, in cells of 72 to 252 sites at Γ, with no spin–orbit coupling. Each charge's lowest shape and spin was searched for, and charged cells are corrected to a lone defect. HSE06, r²SCAN+rVV10 and rev-vdW-DF2 are relaxed on their own lattices. The screened hybrid, whose exact exchange follows the sheet's screening, is a single point on HSE06's structure. X_Y is X on a site of Y, v a vacancy, ad an adatom and i an interstitial. The levels missed their lab check, by about 15% of the gap against 12 that were measured on substrates, and ordered those no better than chance. HSE06's type of doping was right in 24 of 26 cases. No formation energy was checked against a measurement."], "members": [{"member": "B_i", "note": "The defect overlaps its images, so this value depends on the cell's size. In r²SCAN+rVV10 it moves by +0.16 eV from Γ to the zone's boundary. In r²SCAN+rVV10 and rev-vdW-DF2 a carrier spreads over the cell, unlike in HSE06.", "HSE06": 1.25, "r²SCAN+rVV10": 1.13, "rev-vdW-DF2": 0.62}, {"member": "C_i", "note": "The defect overlaps its images, so this value depends on the cell's size. In r²SCAN+rVV10 it moves by +0.28 eV from Γ to the zone's boundary. At the charge 0, r²SCAN+rVV10 has another shape or spin than HSE06, and rev-vdW-DF2 starts from that. At the charge 0 the same atoms were 0.5 eV lower as another defect, in HSE06, which isn't counted.", "HSE06": 3.87, "r²SCAN+rVV10": 3.86, "rev-vdW-DF2": 3.0}, {"member": "N_i", "note": "At the charge 0 the same atoms were 0.1 eV lower as another defect, in HSE06, which isn't counted.", "HSE06": 2.58, "r²SCAN+rVV10": 2.28, "rev-vdW-DF2": 2.1}, {"member": "O_i", "note": "At the charge 0 the same atoms were 0.1 eV lower as another defect, in HSE06, which isn't counted.", "HSE06": -0.46, "r²SCAN+rVV10": -0.68, "rev-vdW-DF2": -0.83}, {"member": "Al_i", "note": "A carrier spreads over the cell, so this value depends on the cell's size. In r²SCAN+rVV10 it moves by +0.18 eV from Γ to the zone's boundary. At the charge 0 the same atoms were 1.4 eV lower as another defect, in HSE06, which isn't counted.", "HSE06": 0.17, "r²SCAN+rVV10": 0.04, "rev-vdW-DF2": -0.46}, {"member": "Si_i", "HSE06": 0.48, "r²SCAN+rVV10": 0.62, "rev-vdW-DF2": 0.13}, {"member": "V_i", "note": "Its reservoir is a metal that HSE06 suits poorly. At the charge 0 the same atoms were 2.5 eV lower as another defect, in HSE06, which isn't counted.", "HSE06": 0.15, "r²SCAN+rVV10": 0.7, "rev-vdW-DF2": 0.43}, {"member": "Cr_i", "note": "Its reservoir is a metal that HSE06 suits poorly. At the charge 0 the same atoms were 2.5 eV lower as another defect, in HSE06, which isn't counted.", "HSE06": 1.43, "r²SCAN+rVV10": 1.47, "rev-vdW-DF2": 1.23}, {"member": "Mn_i", "note": "Its reservoir is a metal that HSE06 suits poorly. At the charge 0 the same atoms were 2.2 eV lower as another defect, in HSE06, which isn't counted.", "HSE06": 0.79, "r²SCAN+rVV10": 0.88, "rev-vdW-DF2": 1.05}, {"member": "Fe_i", "note": "Its reservoir is a metal that HSE06 suits poorly. At the charge 0 the same atoms were 1.7 eV lower as another defect, in HSE06, which isn't counted.", "HSE06": 1.39, "r²SCAN+rVV10": 1.68, "rev-vdW-DF2": 1.29}, {"member": "Co_i", "note": "Its reservoir is a metal that HSE06 suits poorly. At the charge 0 the same atoms were 1.5 eV lower as another defect, in HSE06, which isn't counted.", "HSE06": 1.24, "r²SCAN+rVV10": 1.61, "rev-vdW-DF2": 1.39}, {"member": "Ni_i", "note": "Its reservoir is a metal that HSE06 suits poorly. At the charge 0 the same atoms were 0.8 eV lower as another defect, in HSE06, which isn't counted.", "HSE06": 1.18, "r²SCAN+rVV10": 1.29, "rev-vdW-DF2": 1.03}, {"member": "Nb_i", "note": "At the charge 0 the same atoms were 1.9 eV lower as another defect, in HSE06, which isn't counted.", "HSE06": 0.74, "r²SCAN+rVV10": 1.05, "rev-vdW-DF2": 0.57}, {"member": "Mo_i", "note": "At the charge 0, r²SCAN+rVV10 has another shape or spin than HSE06, and rev-vdW-DF2 starts from that. At the charge 0 the same atoms were 2.3 eV lower as another defect, in HSE06, which isn't counted.", "HSE06": 1.97, "r²SCAN+rVV10": 2.26, "rev-vdW-DF2": 1.64}, {"member": "Ru_i", "note": "Its reservoir is a metal that HSE06 suits poorly. At the charge 0, r²SCAN+rVV10 has another shape or spin than HSE06, and rev-vdW-DF2 starts from that. At the charge 0 the same atoms were 2.6 eV lower as another defect, in HSE06, which isn't counted.", "HSE06": 1.78, "r²SCAN+rVV10": 2.36, "rev-vdW-DF2": 2.08}, {"member": "Pd_i", "note": "Its reservoir is a metal that HSE06 suits poorly. At the charge 0 the same atoms were 1.0 eV lower as another defect, in HSE06, which isn't counted.", "HSE06": 1.35, "r²SCAN+rVV10": 1.8, "rev-vdW-DF2": 1.48}, {"member": "Sn_i", "note": "At the charge 0 the same atoms were 1.2 eV lower as another defect, in HSE06, which isn't counted.", "HSE06": 2.2, "r²SCAN+rVV10": 2.27, "rev-vdW-DF2": 1.57}, {"member": "W_i", "note": "At the charge 0 the same atoms were 2.0 eV lower as another defect, in HSE06, which isn't counted.", "HSE06": 2.41, "r²SCAN+rVV10": 2.7, "rev-vdW-DF2": 1.96}, {"member": "Pt_i", "note": "Its reservoir is a metal that HSE06 suits poorly. At the charge 0 the same atoms were 0.9 eV lower as another defect, in HSE06, which isn't counted.", "HSE06": 1.56, "r²SCAN+rVV10": 2.02, "rev-vdW-DF2": 1.64}], "agreement": {"margin": 0.1, "all methods": {"on_each_member's_sign": {"agree": 18, "disagree": 1}, "on_each_pair's_order": {"agree": 144, "disagree": 8, "too_close_to_tell": 19}}, "r²SCAN+rVV10 against HSE06": {"on_each_member's_sign": {"agree": 18, "disagree": 0, "too_close_to_tell": 1}, "on_each_pair's_order": {"agree": 151, "disagree": 2, "too_close_to_tell": 18}, "mean_difference": 0.172, "mean_absolute_difference_as_percent_of_the_mean_size": 17.9, "mean_absolute_difference_in_changes_between_members_as_percent_of_their_mean_size": 26.9}, "rev-vdW-DF2 against HSE06": {"on_each_member's_sign": {"agree": 18, "disagree": 1}, "on_each_pair's_order": {"agree": 147, "disagree": 6, "too_close_to_tell": 18}, "mean_difference": -0.219, "mean_absolute_difference_as_percent_of_the_mean_size": 24.3, "mean_absolute_difference_in_changes_between_members_as_percent_of_their_mean_size": 36.7}}}, {"quantity": "the (+1/0) level, in eV above the middle of each method's own gap", "methods_and_checks": ["Plane-wave DFT, of single defects or pairs in free-standing monolayers, in cells of 72 to 252 sites at Γ, with no spin–orbit coupling. Each charge's lowest shape and spin was searched for, and charged cells are corrected to a lone defect. HSE06, r²SCAN+rVV10 and rev-vdW-DF2 are relaxed on their own lattices. The screened hybrid, whose exact exchange follows the sheet's screening, is a single point on HSE06's structure. X_Y is X on a site of Y, v a vacancy, ad an adatom and i an interstitial. The levels missed their lab check, by about 15% of the gap against 12 that were measured on substrates, and ordered those no better than chance. HSE06's type of doping was right in 24 of 26 cases. No formation energy was checked against a measurement."], "members": [{"member": "B_i", "note": "HSE06's gap is 2.52 eV. The defect overlaps its images, so this value depends on the cell's size. In r²SCAN+rVV10 it moves by +0.15 eV from Γ to the zone's boundary. In r²SCAN+rVV10, rev-vdW-DF2 and r²SCAN+rVV10 with spin–orbit coupling a carrier spreads over the cell, unlike in HSE06.", "HSE06": 0.77, "screened hybrid": 0.83, "r²SCAN+rVV10": 0.53, "rev-vdW-DF2": 0.31}, {"member": "C_i", "note": "HSE06's gap is 2.52 eV. The defect overlaps its images, so this value depends on the cell's size. In r²SCAN+rVV10 it moves by +0.22 eV from Γ to the zone's boundary. At the charge 0, r²SCAN+rVV10 has another shape or spin than HSE06, and rev-vdW-DF2 starts from that. At the charge 0 the same atoms were 0.5 eV lower as another defect, in HSE06, which isn't counted.", "HSE06": 0.46, "screened hybrid": 0.36, "r²SCAN+rVV10": 0.42, "rev-vdW-DF2": 0.21}, {"member": "N_i", "note": "Its atoms didn't stay as named."}, {"member": "O_i", "note": "HSE06's gap is 2.52 eV. At the charge 0 the same atoms were 0.1 eV lower as another defect, in HSE06, which isn't counted.", "HSE06": -0.74, "screened hybrid": -0.77, "r²SCAN+rVV10": -0.81, "rev-vdW-DF2": -0.74}, {"member": "Al_i", "note": "HSE06's gap is 2.52 eV. A carrier spreads over the cell, so this is a shallow, band-like level whose depth is mostly set by the cell's size, above all in the screened hybrid. In r²SCAN+rVV10 it moves by +0.17 eV from Γ to the zone's boundary. At the charge +1 the same atoms were 1.3 eV lower as another defect, in r²SCAN+rVV10's rough search, though against the neutral state the counted one then gained most of that in the main cell. At the charge 0 the same atoms were 1.4 eV lower as another defect, in HSE06, which isn't counted.", "HSE06": 0.8, "screened hybrid": 0.86, "r²SCAN+rVV10": 0.55, "rev-vdW-DF2": 0.34}, {"member": "Si_i", "note": "HSE06's gap is 2.52 eV.", "HSE06": -0.07, "screened hybrid": -0.01, "r²SCAN+rVV10": -0.05, "rev-vdW-DF2": -0.21}, {"member": "V_i", "note": "HSE06's gap is 2.52 eV. At the charge +1 the same atoms were 0.8 eV lower as another defect, in r²SCAN+rVV10's rough search, which isn't counted. At the charge 0 the same atoms were 2.5 eV lower as another defect, in HSE06, which isn't counted.", "HSE06": 0.42, "screened hybrid": 0.37, "r²SCAN+rVV10": 0.1, "rev-vdW-DF2": -0.12}, {"member": "Cr_i", "note": "HSE06's gap is 2.52 eV. At the charge +1 the same atoms were 0.5 eV lower as another defect, in HSE06, which isn't counted. At the charge 0 the same atoms were 2.5 eV lower as another defect, in HSE06, which isn't counted. This interstitial is highly metastable, and pushes one of the host's atoms off its site at only some charges. Each form is the lowest that stayed inside the sheet, so its levels and its stable and mid-gap charges may join different centres, and depend on which forms count.", "HSE06": 0.67, "screened hybrid": 0.63, "r²SCAN+rVV10": 0.35}, {"member": "Mn_i", "note": "Its atoms didn't stay as named."}, {"member": "Fe_i", "note": "HSE06's gap is 2.52 eV. At the charge +1 the same atoms were 0.3 eV lower as another defect, in HSE06, which isn't counted. At the charge 0 the same atoms were 1.7 eV lower as another defect, in HSE06, which isn't counted."}, {"member": "Co_i", "note": "Its atoms didn't stay as named."}, {"member": "Ni_i", "note": "Its atoms didn't stay as named."}, {"member": "Nb_i", "note": "HSE06's gap is 2.52 eV. At the charge 0 the same atoms were 1.9 eV lower as another defect, in HSE06, which isn't counted.", "screened hybrid": 0.3, "r²SCAN+rVV10": 0.29, "rev-vdW-DF2": 0.25}, {"member": "Mo_i", "note": "HSE06's gap is 2.52 eV. At the charge 0, r²SCAN+rVV10 has another shape or spin than HSE06, and rev-vdW-DF2 starts from that. At the charge 0 the same atoms were 2.3 eV lower as another defect, in HSE06, which isn't counted.", "HSE06": 0.37, "screened hybrid": 0.35, "r²SCAN+rVV10": 0.3, "rev-vdW-DF2": 0.1}, {"member": "Ru_i", "note": "HSE06's gap is 2.52 eV. At the charge 0, r²SCAN+rVV10 has another shape or spin than HSE06, and rev-vdW-DF2 starts from that. At the charge +1 the same atoms were 0.4 eV lower as another defect, in r²SCAN+rVV10's rough search, which isn't counted. At the charge 0 the same atoms were 2.6 eV lower as another defect, in HSE06, which isn't counted.", "HSE06": 0.05, "screened hybrid": -0.02, "r²SCAN+rVV10": -0.05}, {"member": "Pd_i", "note": "HSE06's gap is 2.52 eV. At the charge +1 the same atoms were 1.3 eV lower as another defect, in HSE06, which isn't counted. At the charge 0 the same atoms were 1.0 eV lower as another defect, in HSE06, which isn't counted. This interstitial is highly metastable, and pushes one of the host's atoms off its site at only some charges. Each form is the lowest that stayed inside the sheet, so its levels and its stable and mid-gap charges may join different centres, and depend on which forms count.", "HSE06": -0.6, "screened hybrid": -0.59, "r²SCAN+rVV10": -0.58, "rev-vdW-DF2": -0.52}, {"member": "Sn_i", "note": "HSE06's gap is 2.52 eV. In rev-vdW-DF2 a carrier spreads over the cell, unlike in HSE06. At the charge +1, r²SCAN+rVV10 has another shape or spin than HSE06, and rev-vdW-DF2 starts from that. At the charge +1 the same atoms were 1.2 eV lower as another defect, in r²SCAN+rVV10's rough search, which isn't counted. At the charge 0 the same atoms were 1.2 eV lower as another defect, in HSE06, which isn't counted.", "HSE06": 0.36, "screened hybrid": 0.4, "r²SCAN+rVV10": 0.37, "rev-vdW-DF2": 0.25}, {"member": "W_i", "note": "HSE06's gap is 2.52 eV. At the charge 0 the same atoms were 2.0 eV lower as another defect, in HSE06, which isn't counted. This interstitial is highly metastable, and pushes one of the host's atoms off its site at only some charges. Each form is the lowest that stayed inside the sheet, so its levels and its stable and mid-gap charges may join different centres, and depend on which forms count.", "HSE06": 0.23, "screened hybrid": 0.25, "r²SCAN+rVV10": 0.18, "rev-vdW-DF2": 0.15}, {"member": "Pt_i", "note": "HSE06's gap is 2.52 eV. At the charge +1 the same atoms were 1.2 eV lower as another defect, in HSE06, which isn't counted. At the charge 0 the same atoms were 0.9 eV lower as another defect, in HSE06, which isn't counted.", "HSE06": -0.48, "screened hybrid": -0.45}]}, {"quantity": "the (0/-1) level, in eV above the middle of each method's own gap", "methods_and_checks": ["Plane-wave DFT, of single defects or pairs in free-standing monolayers, in cells of 72 to 252 sites at Γ, with no spin–orbit coupling. Each charge's lowest shape and spin was searched for, and charged cells are corrected to a lone defect. HSE06, r²SCAN+rVV10 and rev-vdW-DF2 are relaxed on their own lattices. The screened hybrid, whose exact exchange follows the sheet's screening, is a single point on HSE06's structure. X_Y is X on a site of Y, v a vacancy, ad an adatom and i an interstitial. The levels missed their lab check, by about 15% of the gap against 12 that were measured on substrates, and ordered those no better than chance. HSE06's type of doping was right in 24 of 26 cases. No formation energy was checked against a measurement."], "members": [{"member": "B_i", "note": "HSE06's gap is 2.52 eV. The defect overlaps its images, so this value depends on the cell's size.", "HSE06": 1.33, "screened hybrid": 1.35}, {"member": "C_i", "note": "HSE06's gap is 2.52 eV. The defect overlaps its images, so this value depends on the cell's size. In r²SCAN+rVV10 it moves by -0.19 eV from Γ to the zone's boundary. At the charge 0, r²SCAN+rVV10 has another shape or spin than HSE06, and rev-vdW-DF2 starts from that. At the charge 0 the same atoms were 0.5 eV lower as another defect, in HSE06, which isn't counted. At the charge -1 the same atoms were 1.0 eV lower as another defect, in r²SCAN+rVV10's rough search, which isn't counted.", "HSE06": 1.22, "screened hybrid": 1.2, "r²SCAN+rVV10": 1.11, "rev-vdW-DF2": 1.3}, {"member": "N_i", "note": "HSE06's gap is 2.52 eV. At the charge 0 the same atoms were 0.1 eV lower as another defect, in HSE06, which isn't counted.", "HSE06": 0.5, "screened hybrid": 0.51, "r²SCAN+rVV10": 0.44, "rev-vdW-DF2": 0.38}, {"member": "O_i", "note": "No such level was found in or near the gap."}, {"member": "Al_i", "note": "HSE06's gap is 2.52 eV. A carrier spreads over the cell at one of the two charges, so this value depends on the cell's size. At the charge 0 the same atoms were 1.4 eV lower as another defect, in HSE06, which isn't counted. At the charge -1 the same atoms were 0.7 eV lower as another defect, in r²SCAN+rVV10's rough search, which isn't counted.", "HSE06": 1.2, "screened hybrid": 1.21}, {"member": "Si_i", "note": "No such level was found in or near the gap."}, {"member": "V_i", "note": "HSE06's gap is 2.52 eV. At the charge 0 the same atoms were 2.5 eV lower as another defect, in HSE06, which isn't counted.", "HSE06": 1.16, "screened hybrid": 1.21, "r²SCAN+rVV10": 1.22}, {"member": "Cr_i", "note": "HSE06's gap is 2.52 eV. At the charge 0 the same atoms were 2.5 eV lower as another defect, in HSE06, which isn't counted. This interstitial is highly metastable, and pushes one of the host's atoms off its site at only some charges. Each form is the lowest that stayed inside the sheet, so its levels and its stable and mid-gap charges may join different centres, and depend on which forms count.", "HSE06": 0.96, "screened hybrid": 1.0, "r²SCAN+rVV10": 1.02, "rev-vdW-DF2": 0.95}, {"member": "Mn_i", "note": "No such level was found in or near the gap."}, {"member": "Fe_i", "note": "No such level was found in or near the gap."}, {"member": "Co_i", "note": "HSE06's gap is 2.52 eV. At the charge -1, r²SCAN+rVV10 has another shape or spin than HSE06, and rev-vdW-DF2 starts from that. At the charge 0 the same atoms were 1.5 eV lower as another defect, in HSE06, which isn't counted. This interstitial is highly metastable, and pushes one of the host's atoms off its site at only some charges. Each form is the lowest that stayed inside the sheet, so its levels and its stable and mid-gap charges may join different centres, and depend on which forms count.", "HSE06": 1.43, "screened hybrid": 1.5, "r²SCAN+rVV10": 1.14, "rev-vdW-DF2": 0.72}, {"member": "Ni_i", "note": "No such level was found in or near the gap."}, {"member": "Nb_i", "note": "HSE06's gap is 2.52 eV. At the charge 0 the same atoms were 1.9 eV lower as another defect, in HSE06, which isn't counted. At the charge -1 the same atoms were 0.4 eV lower as another defect, in r²SCAN+rVV10's rough search, which isn't counted.", "HSE06": 1.5, "screened hybrid": 1.58, "r²SCAN+rVV10": 1.23, "rev-vdW-DF2": 0.9}, {"member": "Mo_i", "note": "HSE06's gap is 2.52 eV. At the charge 0, r²SCAN+rVV10 has another shape or spin than HSE06, and rev-vdW-DF2 starts from that. At the charge 0 the same atoms were 2.3 eV lower as another defect, in HSE06, which isn't counted.", "HSE06": 1.45, "screened hybrid": 1.51, "r²SCAN+rVV10": 1.29}, {"member": "Ru_i", "note": "HSE06's gap is 2.52 eV. At the charge 0, r²SCAN+rVV10 has another shape or spin than HSE06, and rev-vdW-DF2 starts from that. At the charge 0 the same atoms were 2.6 eV lower as another defect, in HSE06, which isn't counted.", "HSE06": 1.24, "screened hybrid": 1.29, "r²SCAN+rVV10": 1.09, "rev-vdW-DF2": 0.85}, {"member": "Pd_i", "note": "No such level was found in or near the gap."}, {"member": "Sn_i", "note": "HSE06's gap is 2.52 eV. At the charge 0 the same atoms were 1.2 eV lower as another defect, in HSE06, which isn't counted. At the charge -1 the same atoms were 0.5 eV lower as another defect, in r²SCAN+rVV10's rough search, which isn't counted.", "HSE06": 1.41, "screened hybrid": 1.42}, {"member": "W_i", "note": "HSE06's gap is 2.52 eV. At the charge -1 the carrier is lower when spread over the cell in r²SCAN+rVV10, where a higher state that holds it is counted. At the charge 0 the same atoms were 2.0 eV lower as another defect, in HSE06, which isn't counted. At the charge -1 the same atoms were 0.6 eV lower as another defect, in r²SCAN+rVV10's rough search, which isn't counted. This interstitial is highly metastable, and pushes one of the host's atoms off its site at only some charges. Each form is the lowest that stayed inside the sheet, so its levels and its stable and mid-gap charges may join different centres, and depend on which forms count.", "HSE06": 1.58, "screened hybrid": 1.69, "r²SCAN+rVV10": 1.46, "rev-vdW-DF2": 0.91}, {"member": "Pt_i", "note": "No such level was found in or near the gap."}], "agreement": {"margin": 0.1, "all methods": {"on_each_member's_sign": {"agree": 12, "disagree": 0}, "on_each_pair's_order": {"agree": 36, "disagree": 5, "too_close_to_tell": 25}}, "screened hybrid against HSE06": {"on_each_member's_sign": {"agree": 12, "disagree": 0}, "on_each_pair's_order": {"agree": 50, "disagree": 0, "too_close_to_tell": 16}, "mean_difference": 0.0408, "mean_absolute_difference_as_percent_of_the_mean_size": 3.5, "mean_absolute_difference_in_changes_between_members_as_percent_of_their_mean_size": 13.8}, "r²SCAN+rVV10 against HSE06": {"on_each_member's_sign": {"agree": 9, "disagree": 0}, "on_each_pair's_order": {"agree": 22, "disagree": 0, "too_close_to_tell": 14}, "mean_difference": -0.116, "mean_absolute_difference_as_percent_of_the_mean_size": 11.6, "mean_absolute_difference_in_changes_between_members_as_percent_of_their_mean_size": 39.1}, "rev-vdW-DF2 against HSE06": {"on_each_member's_sign": {"agree": 7, "disagree": 0}, "on_each_pair's_order": {"agree": 8, "disagree": 5, "too_close_to_tell": 8}, "mean_difference": -0.346, "mean_absolute_difference_as_percent_of_the_mean_size": 30.6, "mean_absolute_difference_in_changes_between_members_as_percent_of_their_mean_size": 92.1}}}]}